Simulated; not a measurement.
{"formula": "LiBaLaTe3", "space_group": "Cmcm", "property": "refractive index and optical absorption", "method": {"name": "r²SCAN+rVV10 by independent particles, moved to HSE06's gap, without excitons, local fields, phonons or spin–orbit coupling", "program": "dft", "known_error": "In our tests on 54 crystals with direct gaps over 1.2 eV, it missed the refractive index measured below the gap by 3% on average, while Abbe numbers were about a quarter too high, and absorption near the edge was often only half the measured."}, "notes": ["If p, d or f levels of Te form a band edge, spin–orbit coupling mixes them, which can brighten a weak or forbidden transition, though not one that parity forbids. r²SCAN+rVV10 misplaces the f levels of La, so the transitions from or to them are unreliable.", "The onsets share the error of HSE06's gap. In our tests on 150 semiconductors to which it gave 1 to 4 eV, HSE06 missed the measured gap by 0.3 eV on average, and was up to about 1 eV too narrow in ionic ones.", "Coordinates of k are in the reciprocal axes of the conventional cell.", "The remaining notes are on the crystal's structure and ground state.", "The gap in r²SCAN+rVV10 is typically 20 to 30% too narrow, by our tests.", "With spin–orbit coupling a gap in r²SCAN+rVV10 is usually too narrow, so it needn't be nearer the real one than the gap without."], "caution": "Some of these results are doubtful; see the notes after them.", "values": {"refractive_index_at_long_wavelengths": 2.6, "electronic_permittivity": 6.74, "refractive_index_at_589_nm": 2.93, "refractive_index_at_589_nm_by_polarisation": {"along a": 3.02, "along b": 2.86, "along c": 2.89}, "birefringence_at_long_wavelengths": 0.079, "birefringence_at_589_nm": 0.156, "abbe_number": null, "onset_of_direct_absorption_at_1_per_μm_eV": 2.33, "onset_above_band_gap_eV": 0.58, "onset_of_direct_absorption_at_10_per_μm_eV": 3.04, "direct_absorption_at_589_nm_per_μm": 0.14, "efficiency_of_an_ideal_solar_cell_0.5_μm_thick_by_direct_absorption_percent": 12.3}, "structure": {"cell": {"a": 4.649, "b": 14.921, "c": 11.92}, "sites": [["Li", "4c", 0, 0.4727, 0.25], ["Ba", "4c", 0, 0.7502, 0.25], ["La", "4a", 0, 0, 0], ["Te", "4c", 0, 0.0765, 0.25], ["Te", "8f", 0, 0.3597, 0.0663]], "relaxed_in": "r²SCAN+rVV10", "starting_structure": "a calculated one from the Alexandria database"}, "ground_state": {"method": "r²SCAN+rVV10", "program": "dft", "energy_above_hull_meV_per_atom": 0, "magnetic_order": "none"}, "notes_on_the_results": {"notes": ["Every transition is moved up by 0.27 eV, which makes the least direct gap 1.94 eV, as in HSE06. The band gap in HSE06 is 1.74 eV, and without phonons nothing is absorbed between the two.", "The transition across r²SCAN+rVV10's least direct gap, at the zone-boundary point k = (0, 1, 0), is weak: its Kane energy 2|p|²/m is 0.13 eV, as a mean over polarisations (0.00 along a, 0.00 along b and 0.39 along c). The first transition at that point whose mean Kane energy is 1 eV or more lies 0.71 eV higher.", "Direct absorption that is under 1 per μm, but can still matter in a thick piece, begins at the least direct gap of 1.94 eV.", "The polarisations' onsets lie close together: their spread, from where one reaches 1 per μm to where all do, is 0.08 eV.", "Up to 9 eV, the mean ε₂, smoothed by 0.1 eV, has peaks of 11 at 3.6 eV and 10 at 5.3 eV.", "Light of 589 nm lies above the direct gap, so the index there is the real part of a complex one, which we haven't tested and which can change fast with the wavelength. The mean index rises by 0.3047 from 656 to 486 nm, for an Abbe number of 6.3, which doesn't count, since the crystal absorbs at or near those wavelengths.", "Sunlight (AM1.5G) offers 21.2 mA/cm² above the band gap of 1.74 eV, of which a film 500 nm thick on a mirror, with no reflection at its front, absorbs 9.4 by direct transitions. With only the radiative loss of a perfect absorber with that gap, a film's efficiency would be 12.3%.", "Spin–orbit coupling, which is left out, narrows the least direct gap by 0.14 eV, and may move the onsets by as much."]}, "run_times": {"this_property": ["HSE06 single point (12 atoms, 48 k-points): 36 s on 32 vCPUs (Intel Xeon).", "r²SCAN+rVV10 single point with independent-particle optics (12 atoms, 48 k-points, 24-point k-mesh for the optics, 177 bands, k·p interpolation between the k-points): 1.9 min on 4 vCPUs (Intel Xeon).", "r²SCAN+rVV10 single point with independent-particle optics (12 atoms, 48 k-points, 1 k-point for the optics, 59 empty bands): 49 s on 4 vCPUs (Intel Xeon).", "Together these used 30 vCPU-minutes."]}}